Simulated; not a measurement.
{"formula": "LaAg2SbSe4", "space_group": "Imma", "property": "refractive index and optical absorption", "method": {"name": "r²SCAN+rVV10 by independent particles, moved to HSE06's gap, without excitons, local fields, phonons or spin–orbit coupling", "program": "dft", "known_error": "In our tests on 54 crystals with direct gaps over 1.2 eV, it missed the refractive index measured below the gap by 3% on average, while Abbe numbers were about a quarter too high, and absorption near the edge was often only half the measured."}, "notes": ["If p, d or f levels of Sb form a band edge, spin–orbit coupling mixes them, which can brighten a weak or forbidden transition, though not one that parity forbids. r²SCAN+rVV10 misplaces the f levels of La, so the transitions from or to them are unreliable.", "The onsets share the error of HSE06's gap. In our tests on 80 compounds of Cu or Ag, HSE06 missed the measured gap by 0.35 eV on average, and was usually too narrow.", "Coordinates of k are in the reciprocal axes of the conventional cell.", "The remaining notes are on the crystal's structure and ground state.", "r²SCAN+rVV10 puts Cu's and Ag's filled d levels too high, so such a compound's gap is typically 0.6 to 1.1 eV too narrow, and can close."], "caution": "Some of these results are doubtful; see the notes after them.", "values": {"refractive_index_at_long_wavelengths": 3.62, "electronic_permittivity": 13.1, "refractive_index_at_589_nm": 4.72, "refractive_index_at_589_nm_by_polarisation": {"along a": 4.99, "along b": 4.59, "along c": 4.57}, "birefringence_at_long_wavelengths": 0.073, "birefringence_at_589_nm": 0.419, "abbe_number": null, "onset_of_direct_absorption_at_1_per_μm_eV": 1.5, "onset_above_band_gap_eV": 0.86, "onset_of_direct_absorption_at_10_per_μm_eV": 1.87, "direct_absorption_at_589_nm_per_μm": 27, "efficiency_of_an_ideal_solar_cell_0.5_μm_thick_by_direct_absorption_percent": 9.4}, "structure": {"cell": {"a": 8.038, "b": 8.46, "c": 11.693}, "sites": [["Ag", "4a", 0, 0, 0], ["Ag", "4c", 0.25, 0.25, 0.25], ["La", "4b", 0, 0, 0.5], ["Sb", "4d", 0.25, 0.25, 0.75], ["Se", "8h", 0, 0.001, 0.7564], ["Se", "8i", 0.2398, 0.25, 0.9978]], "relaxed_in": "r²SCAN+rVV10", "starting_structure": "a calculated one from the Alexandria database"}, "ground_state": {"method": "r²SCAN+rVV10", "program": "dft", "energy_above_hull_meV_per_atom": 75, "magnetic_order": "none"}, "notes_on_the_results": {"notes": ["Every transition is moved up by 0.51 eV, which makes the least direct gap 1.36 eV, as in HSE06. The band gap in HSE06 is 0.63 eV, and without phonons nothing is absorbed between the two.", "The transition across r²SCAN+rVV10's least direct gap, at a point near k = (0.47, 0, 0.46), is weak: its Kane energy 2|p|²/m is 0.05 eV, as a mean over polarisations (0.00 along a, 0.16 along b and 0.00 along c). The first transition at that point whose mean Kane energy is 1 eV or more lies 1.52 eV higher.", "The polarisations' onsets lie close together: their spread, from where one reaches 1 per μm to where all do, is 0.06 eV.", "Up to 8 eV, the mean ε₂, smoothed by 0.1 eV, has peaks of 23 at 3.1 eV and 9.6 at 6.0 eV.", "Light of 589 nm lies above the direct gap, so the index there is the real part of a complex one, which we haven't tested and which can change fast with the wavelength. The mean index doesn't rise from 656 nm to 486, where it is 4.90 and 4.55, so it has no Abbe number.", "Sunlight (AM1.5G) offers 61.2 mA/cm² above the band gap of 0.63 eV, of which a film 500 nm thick on a mirror, with no reflection at its front, absorbs 29.8 by direct transitions. With only the radiative loss of a perfect absorber with that gap, a film's efficiency would be 9.4%. With so indirect a gap a real film also absorbs with a phonon's help, as silicon does, and could be far more efficient.", "Spin–orbit coupling, which is left out, narrows the least direct gap by 0.10 eV, and may move the onsets by as much."]}, "run_times": {"this_property": ["HSE06 single point with band energies (16 atoms, 48 k-points, bands at 8 k-points): 2.7 min on 16 vCPUs (Intel Xeon).", "HSE06 single point (16 atoms, 48 k-points): 51 s on 16 vCPUs (Intel Xeon).", "r²SCAN+rVV10 single point with independent-particle optics (16 atoms, 75 k-points, 225 bands, k·p interpolation between the k-points): 4.4 min on 4 vCPUs (Intel Xeon).", "r²SCAN+rVV10 single point with independent-particle optics (16 atoms, 75 k-points, 1 k-point for the optics, 49 empty bands): 92 s on 4 vCPUs (Intel Xeon).", "Together these used 80 vCPU-minutes."]}}